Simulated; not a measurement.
{"formula": "La2Ir3PtAl4", "space_group": "P-4m2", "property": "optical response and colour of a metal", "method": {"name": "r²SCAN", "program": "dft", "known_error": "In our tests on 21 metals, its reflectance near 633 nm missed the measured one by 4 percentage points in the median, but by 19 to 28 in copper, TiN and AuAl₂, and in an earlier test by 38 in VN."}, "notes": ["The spectrum is that of independent particles, without local fields or spin–orbit coupling. The free electrons' damping isn't calculated, but taken as 0.1 eV. The transitions between bands are smeared by 0.1 eV, and their lifetimes, which would smooth peaks and dips, are left out.", "A reflectance is a flat surface's at normal incidence, and the colour is that of its mirror reflection in daylight. They and ε are means over polarisations. The film is free-standing and has that mean ε, and the sunlight is AM1.5G. The sphere is far smaller than the wavelength, and a value for a range is a mean over photon energy. The dip is the lowest clear local minimum from 390 to 750 nm, and its place is only rough.", "r²SCAN misplaces the f levels of La, so the transitions from or to them are unreliable.", "The lowest plasmon is taken as the first energy at which ε₁ rises through zero with an ε₂ under 2, or under 5 if that zero is sharp. The strongest peak of energy loss can lie far higher. Over 8 eV ε₁ often grazes zero, so the plasmon can be many eV wide, and another zero could have counted. Its energy hasn't been tested against measurement."], "values": {"unscreened_plasma_energy_of_free_electrons_eV": 3.92, "least_unscreened_plasma_energy_over_polarisations_eV": 3.44, "polarisation_of_plasmon_and_onset": "across c", "lowest_plasmon_eV": 15.02, "interband_onset_eV": null, "reflectance_percent": {"450 nm": 56, "550 nm": 48, "633 nm": 50, "650 nm": 51}, "permittivity_at_633_nm": {"ε1": 1.4, "ε2": 17}, "dip_in_reflectance": {"wavelength_nm": 560, "reflectance_percent": 47}, "interband_ε2": {"0.5 eV": 53, "0.75 eV": 37, "1 eV": 32, "1.25 eV": 25, "1.5 eV": 24, "2 eV": 17, "3 eV": 14, "5 eV": 7.1}, "colour_CIELAB": {"L*": 76, "a*": 2, "b*": -6, "C*": 6}, "sunlight_absorbed_by_an_opaque_piece_percent": 43, "daylight_through_a_10_nm_film_percent": 24, "width_of_hyperbolic_range_eV": 0.0, "absorption_of_a_small_sphere_in_water_um2_per_um3": {"400 to 700 nm": 14, "700 to 1350 nm": 5.8}, "mean_interband_ε2_from_800_to_2500_nm": 32}, "structure": {"cell": {"a": 4.24, "c": 10.544}, "sites": [["La", "2g", 0, 0.5, 0.2487], ["Ir", "1a", 0, 0, 0], ["Ir", "2g", 0, 0.5, 0.6339], ["Pt", "1b", 0.5, 0.5, 0], ["Al", "1c", 0.5, 0.5, 0.5], ["Al", "1d", 0, 0, 0.5], ["Al", "2g", 0, 0.5, 0.8769]], "relaxed_in": "r²SCAN", "starting_structure": "a calculated one from the Alexandria database"}, "ground_state": {"method": "r²SCAN", "program": "dft", "energy_above_hull_meV_per_atom": 33, "magnetic_order": "none"}, "notes_on_the_results": {"notes": ["The free electrons' plasma energy is 3.92 eV (4.1 across c and 3.4 along c). The plasmon is given for light polarised across c, where the crystal conducts best. That polarisation's ε₁ first rises through zero at 1.24 eV, but with an ε₂ of 28 that is too damped to count as a plasmon. The lowest zero that is sharp, or has little loss, is the plasmon at 15.02 eV.", "For light polarised across c, the ε₂ of the transitions between bands is already over 1 at 0.3 eV, the lowest energy that is looked at, so no onset is given. A clear window, in which it stays under 1 just above the plasmon, is looked for only where the plasmon lies under 5 eV.", "At 633 nm, by axis, ε is 2.7 + 19i across c and −1.0 + 13i along c. Depending on the polarisation, it reflects 51% across c and 48% along c, a contrast of 2 points by the unrounded values.", "The absorption of a small sphere of it in water has no strong, clear peak between 0.5 and 5 eV, but rises to 65 μm² per μm³ by 5 eV. The sphere's plasmon needs ε₁ near −3.5 and a small ε₂.", "From 6.59 eV to 7.60 eV, ε₁ is negative for one polarisation and positive for another, and that is the widest of several such stretches. But to count as hyperbolic it has to be larger in size than ε₂ in both, and no such range is 0.05 eV wide. Within that stretch it comes nearest at 6.71 eV, where ε is 0.46 + 4.4i across c and −0.49 + 4.8i along c."]}, "run_times": {"this_property": ["r²SCAN single point with independent-particle optics (10 atoms, 300 k-points, 75-point k-mesh for the optics, 156 bands, k·p interpolation between the k-points): 75 s on 4 vCPUs (AMD EPYC)."]}}